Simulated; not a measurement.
{"formula": "Ca3Mg4Ge4", "space_group": "Immm", "property": "optical response and colour of a metal", "method": {"name": "r²SCAN", "program": "dft", "known_error": "In our tests on 21 metals, its reflectance near 633 nm missed the measured one by 4 percentage points in the median, but by 19 to 28 in copper, TiN and AuAl₂, and in an earlier test by 38 in VN."}, "notes": ["The spectrum is that of independent particles, without local fields or spin–orbit coupling. The free electrons' damping isn't calculated, but taken as 0.1 eV. The transitions between bands are smeared by 0.1 eV, and their lifetimes, which would smooth peaks and dips, are left out.", "A reflectance is a flat surface's at normal incidence, and the colour is that of its mirror reflection in daylight. They and ε are means over polarisations. The film is free-standing and has that mean ε, and the sunlight is AM1.5G. The sphere is far smaller than the wavelength, and a value for a range is a mean over photon energy."], "caution": "Some of these results are doubtful; see the notes after them.", "values": {"unscreened_plasma_energy_of_free_electrons_eV": null, "polarisation_of_plasmon_and_onset": "none, as they are those of the mean ε", "lowest_plasmon_eV": null, "interband_onset_eV": 0.45, "reflectance_percent": {"450 nm": 62, "550 nm": 53, "633 nm": 50, "650 nm": 49}, "permittivity_at_633_nm": {"ε1": 26, "ε2": 17}, "interband_ε2": {"0.5 eV": 1.2, "0.75 eV": 1.5, "1 eV": 1.7, "1.25 eV": 2.6, "1.5 eV": 6.9, "2 eV": 18, "3 eV": 21, "5 eV": 5.3}, "colour_CIELAB": {"L*": 78, "a*": 0, "b*": -7, "C*": 7}, "sunlight_absorbed_by_an_opaque_piece_percent": 52, "daylight_through_a_10_nm_film_percent": 15, "width_of_hyperbolic_range_eV": 0.01, "absorption_of_a_small_sphere_in_water_um2_per_um3": {"400 to 700 nm": 6.8, "700 to 1350 nm": 1.0}, "mean_interband_ε2_from_800_to_2500_nm": 2.6}, "structure": {"cell": {"a": 4.483, "b": 7.336, "c": 14.952}, "sites": [["Ca", "2a", 0, 0, 0], ["Ca", "4j", 0.5, 0, 0.3866], ["Mg", "8l", 0, 0.2985, 0.3281], ["Ge", "4h", 0, 0.1806, 0.5], ["Ge", "4i", 0, 0, 0.2173]], "relaxed_in": "r²SCAN", "starting_structure": "a calculated one from the Alexandria database"}, "ground_state": {"method": "r²SCAN", "program": "dft", "energy_above_hull_meV_per_atom": 19, "magnetic_order": "none"}, "notes_on_the_results": {"notes": ["In this method it is a semimetal, whose few free carriers depend on how the Fermi level is smeared. Their plasma energy comes out about 1.3 eV (1.5 along a, 1.5 along b and 0.7 along c), which is too rough to count as a value, and the plasmon gets none either.", "Up to 8 eV, the mean ε₂ of the transitions between bands has a local peak of 37 at 2.6 eV. It first reaches 1 at 0.45 eV.", "At 633 nm, depending on the polarisation, it reflects 47% along a, 54% along b and 47% along c, a contrast of 7 points.", "The absorption of a small sphere of it in water has no strong, clear peak between 0.5 and 5 eV, but rises to 102 μm² per μm³ by 5 eV. The sphere's plasmon needs ε₁ near −3.5 and a small ε₂.", "From 2.65 eV to 3.44 eV, ε₁ is negative for one polarisation and positive for another, and that is the widest of several such stretches. But to count as hyperbolic it has to be larger in size than ε₂ in both, and no such range is 0.05 eV wide. Within that stretch it comes nearest at 2.73 eV, where ε is 7.2 + 33i along a, −11 + 45i along b and 0.09 + 24i along c."]}, "run_times": {"this_property": ["r²SCAN single point with independent-particle optics (11 atoms, 240 k-points, 60-point k-mesh for the optics, 149 bands, k·p interpolation between the k-points): 94 s on 4 vCPUs (AMD EPYC)."]}}